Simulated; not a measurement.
{"formula": "Na4IrO4", "space_group": "I4/m", "property": "magnetic ground state among collinear orders", "method": {"name": "r²SCAN", "program": "dft", "known_error": "On insulators without a U in our tests, it told rightly whether a magnet has a net moment or is an antiferromagnet in 124 of 135, missed measured ordered moments by 0.4 μB on average, and gave an order to 9 of 22 that really have none. Its competing phases and elements may have used one too. Put on one zero, their energies agreed within 0.13 meV per atom in nine of ten, but about one magnetic run in fifty ended in another state."}, "notes": ["The moments are spins alone, and a site's is that within a sphere whose radius is about 0.4 of its atom's shortest bond. That holds only a third to three quarters of a 4d or 5d ion's spin.", "The values with spin–orbit coupling rest on a further run, with no atom moved and the spins started along c. All the others leave it out.", "With spin–orbit coupling a gap in r²SCAN is usually too narrow, so it needn't be nearer the real one than the gap without.", "The magnetic orders were compared without spin–orbit coupling, which is strong on Ir, and can change which is lowest."], "caution": "Some of these results are doubtful; see the notes after them.", "values": {"magnetic_order": "antiferromagnetic", "kind_of_order_is_decided_in_this_method": true, "net_moment_μB_per_formula_unit": 0.0, "site_moments_μB": {"Ir": [1.17, -1.17], "O": [0.28, -0.28]}, "with_spin_orbit": {"sizes_of_spin_moments_μB": {"Ir": 1.12, "O": 0.27}}, "without_it_on_the_same_k_points": {"sizes_of_spin_moments_μB": {"Ir": 1.17, "O": 0.28}}, "list_of_orders": [{"order": "the ground state's order (spins opposed in none of the Ir–Ir pairs at 4.70 Å, all at 5.55 Å and none at 7.11 Å)", "energy_meV_per_magnetic_atom": -9.5}, {"order": "spins opposed in all of the Ir–Ir pairs at 4.70 Å, half at 5.55 Å and none at 7.11 Å", "energy_meV_per_magnetic_atom": -7.8}, {"order": "spins opposed in all of the Ir–Ir pairs at 4.70 Å, half at 5.55 Å and half at 7.11 Å", "energy_meV_per_magnetic_atom": -7.7}, {"order": "spins opposed in all of the Ir–Ir pairs at 4.70 Å, half at 5.55 Å and all at 7.11 Å", "energy_meV_per_magnetic_atom": -7.7}, {"order": "parallel spins", "energy_meV_per_magnetic_atom": 0}]}, "structure": {"cell": {"a": 7.105, "c": 4.703}, "sites": [["Na", "8h", 0.1966, 0.4085, 0], ["Ir", "2a", 0, 0, 0], ["O", "8h", 0.0846, 0.7441, 0]], "relaxed_in": "r²SCAN", "starting_structure": "a calculated one from the Materials Project"}, "measured": ["The measured magnetic order is antiferromagnetic, by magnetic susceptibility, on a powder, at low temperature (Kanungo et al., arXiv:1502.02275, 2015).", "A real order can be non-collinear, or repeat over a longer distance than any of the few arrangements that are calculated."], "ground_state": {"method": "r²SCAN", "program": "dft", "energy_above_hull_meV_per_atom": 0}, "notes_on_the_results": {"notes": ["By their coarse meshes of k-points, the list's energies can be several meV off.", "Learned potentials relaxed some other structures of this formula and put them higher, and DFT didn't calculate them, so one may still be lower.", "Spins are parallel out to 4.70 Å, and opposed in all of the Ir–Ir pairs at 5.55 Å and in none at 7.11 Å. The spins form alternating (100) layers, 3.6 Å apart.", "This is the lowest state found from seven collinear starts. The list's distances and energies, per Ir, are from rougher runs with fewer k-points, on the structure relaxed from parallel spins. With the full k-points, and relaxed only where that promised a gain, this state lies 9.5 meV per Ir below parallel spins. Relaxing this order promised next to no gain, so its structure is the one to which the parallel start relaxed. The list leaves out further states, from −4.8 up.", "Without a U, the gap in r²SCAN of a compound with moments on an open d shell can be several times too narrow."]}}